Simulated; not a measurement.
{"formula": "ZnSe", "space_group": "P6_3mc", "property": "Seebeck coefficient against doping and temperature", "of": {"carriers": "electrons"}, "method": {"name": "Boltzmann equation at a constant relaxation time, on HSE06's bands with spin–orbit coupling, as our own script fitted them to its levels and r²SCAN's", "program": "The DFT code and BoltzTraP2 26.3.1", "known_error": "In our only tests with gaps over 1 eV in r²SCAN, on three oxides and TiCoSb, whose gaps reach 2.2 eV, it fell short of all 14 measured coefficients, typically by a third. Our checks add no k-points between the lines that a note describes, so a value can occasionally be off by several times what they show, above all where many bands cross near an edge, as in a supercell."}, "notes": ["Each mass is that of one parabolic band with as many electrons and the same conductivity or Seebeck coefficient.", "The values without an axis are for grains of all orientations side by side.", "While one sign of carrier conducts, the coefficient depends on how the relaxation time changes with energy, and not on its length. The second set of values has scattering in proportion to the density of states, which in doped crystals missed measurements by more, nearly always falling short, and sometimes had the wrong sign.", "The highest power factor is sought among the dopings of 10¹⁷ to 10²¹ per cm³ that give the coefficient the carriers' own sign, and leave the Fermi level within 0.5 eV of the gap.", "Doping only moves the Fermi level in the static crystal's bands, which is crude at 10²¹ per cm³. Phonon drag and polarons are left out, and whether the crystal can be so doped or so heated isn't calculated.", "The remaining notes are on the crystal's structure and ground state.", "A crystal with this formula and space group has been made, but this one began from another, predicted structure, and needn't have the same arrangement of atoms.", "The gap in r²SCAN is typically 20 to 30% too narrow, by our tests."], "caution": "Some of these results are doubtful; see the notes after them.", "structure": {"cell": {"a": 4.004, "c": 13.112}, "sites": [["Zn", "2a", 0, 0, 0], ["Zn", "2b", "1/3", "2/3", 0.2498], ["Se", "2a", 0, 0, 0.187], ["Se", "2b", "1/3", "2/3", 0.4374]], "relaxed_in": "r²SCAN", "starting_structure": "a calculated one from the Alexandria database"}, "values": {"net_doping_per_cm3": [1e+18, 1e+19, 1e+20, 1e+21], "seebeck_coefficient_microvolt_per_K": {"300 K": [-241, -85, -22, null], "600 K": [-330, -150, -44, null], "900 K": [-385, -197, -66, null]}, "seebeck_coefficient_with_scattering_by_density_of_states_microvolt_per_K": {"300 K": [-196, -53, -7, null], "600 K": [-278, -104, -15, null], "900 K": [-329, -144, -24, null]}, "seebeck_coefficient_by_axis_microvolt_per_K": {"a": {"300 K": [-241, -85, -22, null], "600 K": [-330, -150, -44, null], "900 K": [-384, -197, -66, null]}, "c": {"300 K": [-242, -85, -22, null], "600 K": [-330, -150, -44, null], "900 K": [-385, -198, -66, null]}}, "conductivity_over_relaxation_time_1e18_per_ohm_m_s": {"300 K": [0.2, 1.9, 14, null], "600 K": [0.19, 1.8, 14, null], "900 K": [0.18, 1.7, 13, null]}, "conductivity_over_relaxation_time_by_axis_1e18_per_ohm_m_s": {"a": {"300 K": [0.19, 1.8, 13, null], "600 K": [0.18, 1.7, 13, null], "900 K": [0.17, 1.7, 13, null]}, "c": {"300 K": [0.21, 2.0, 15, null], "600 K": [0.2, 1.9, 15, null], "900 K": [0.19, 1.8, 14, null]}}, "fermi_level_above_the_conduction_band_bottom_eV": {"300 K": [0.0, 0.11, 0.47, null], "600 K": [-0.06, 0.09, 0.46, null], "900 K": [-0.15, 0.06, 0.45, null]}, "conductivity_mass_in_electron_masses": {"300 K": [0.14, 0.15, 0.2, null], "600 K": [0.15, 0.16, 0.2, null], "900 K": [0.16, 0.17, 0.21, null]}, "seebeck_mass_in_electron_masses": {"300 K": [0.14, 0.14, 0.16, null], "600 K": [0.14, 0.14, 0.16, null], "900 K": [0.14, 0.15, 0.16, null]}, "highest_power_factor_over_relaxation_time_1e10_W_per_m_K2_s": {"300 K": 1.5, "600 K": 4.1, "900 K": 7.3}, "doping_at_that_power_factor_per_cm3": {"300 K": 4e+18, "600 K": 1e+19, "900 K": 3e+19}, "seebeck_coefficient_at_that_power_factor_microvolt_per_K": {"300 K": -131, "600 K": -135, "900 K": -134}, "gap_of_these_bands_eV": 2.31}, "ground_state": {"method": "r²SCAN", "program": "dft", "energy_above_hull_meV_per_atom": 0, "magnetic_order": "none"}, "notes_on_the_results": {"notes": ["The bands are r²SCAN's, corrected by a fit to HSE06's own levels at 38 k-points. Near the edges the fit misses a point that is left out of it by about 2 meV, on average.", "The bands have a gap of 2.31 eV, against a gap of 1.77 eV in r²SCAN with spin–orbit coupling.", "The sums count the calculated bands' states within 1.2 eV of the band edges, with BoltzTraP2's limit on the Fermi function's argument (fd._FD_XMAX) set to 60. For the second set, our script finds the mean squared velocity at each energy in bins of 0.005 meV, on up to eight randomly shifted k-meshes.", "BoltzTraP2 interpolated the bands from 105 k-points that symmetry leaves distinct, and misses further points near the edges by about 1 meV. The crystal's lattice planes lie up to 13.1 Å apart, so each k-point near a band edge was put on a line of 12 across the zone, at right angles to those planes. As a check, the sums were repeated with lines of half as many, and with a Fourier series that is smoother from one line to the next, each time with other random shifts. That changes the given tables of Seebeck coefficients and conductivities by 3% or less, with a coefficient's size taken as at least 86 μV/K and at most 500.", "A null Seebeck coefficient at one doping is where the Fermi level would lie over 0.5 eV beyond the gap, which wasn't calculated."]}, "run_times": {"this_property": ["r²SCAN+SOC single point with band energies, 2 runs (8 atoms, 72 k-points): 10 s (bands at 37 k-points) and 14 s (bands at 24 k-points) on 16 vCPUs.", "r²SCAN+SOC single point with band energies, 2 runs (8 atoms, 72 k-points): 55 s (bands at 16 k-points) and 55 s (bands at 8 k-points) on 4 vCPUs (Intel Xeon).", "Gaussian-process model of a hybrid's correction to the bands, 3 runs: 1 to 2 s each on 4 vCPUs (AMD EPYC), summing to 4 s.", "HSE06+SOC single point with band energies, 2 runs (8 atoms, 32 k-points, light settings): 2.8 min (bands at 12 k-points) and 9.4 min (bands at 18 k-points) on 16 vCPUs (Intel Xeon).", "r²SCAN+SOC single point with band energies (8 atoms, 72 k-points, bands at 58 k-points): 23 s on 16 vCPUs (Intel Xeon).", "BoltzTraP2, band interpolation and Boltzmann transport, 3 runs (8 atoms, 24 bands): from 17 s (84 irreducible k-points) to 31 s (105 irreducible k-points) on 4 vCPUs (AMD EPYC), summing to 73 s.", "Together these used 3.7 vCPU-hours."]}}